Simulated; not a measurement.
{"formula": "Sr2Pt4AuSn3", "space_group": "P-4m2", "property": "relaxed structure and formation energy", "method": {"name": "r²SCAN", "program": "our DFT code", "known_error": "On alloys and other crystals with few anions or none in our tests, it missed measured formation enthalpies by 0.05 eV per atom and volumes by 1.5% on average. Its competing phases and elements may have used any of our builds. Put on one zero, their energies agreed within 0.13 meV per atom in nine of ten, but about one magnetic run in fifty ended in another state."}, "notes": ["A learned potential took the relaxation's first steps, and DFT finished it. No distortion of lower symmetry was looked for, except any that an order of spins or orbitals brings, so the crystal may be unstable against one.", "The values with spin–orbit coupling rest on a further run, with no atom moved. All the others leave it out. In our tests on six compounds, our DFT code and VASP differed by 0.01 eV per atom on average in the coupling's effect on the formation energy.", "The hull is built from a list of measured and predicted phases of these elements, in the same method. Most of those were relaxed by a learned potential and then loosely by DFT, which in a few left the potential's cell as it was.", "In our tests the cohesive energies of 22 transition metals missed by 0.4 eV per atom on average, and a compound carries its elements' errors in proportion.", "The states at the Fermi level are averaged over about 0.1 eV.", "A label such as Pt1 counts that element's sites, in the structure's order.", "The formation energy is relative to fcc Sr (ferromagnetic in r²SCAN, unlike the real metal; the moments lower that metal by about 8 meV per Sr atom), fcc Pt, fcc Au and grey Sn.", "Our list of phases has no other structure of this formula, so none was compared.", "r²SCAN puts grey tin, the reference for Sn, about 0.1 eV per atom too far below white tin, the metal (against the real difference in Mehl et al., arXiv:2010.07168). So a metal's formation energy can be about 0.1 eV too high for each Sn atom, as our fit to measured intermetallics also finds, with a wide scatter. That changes its energy above the hull only where elemental Sn is a competing phase."], "structure": {"cell": {"a": 4.578, "c": 10.87}, "sites": [["Sr", "2g", 0, 0.5, 0.2547], ["Pt", "1a", 0, 0, 0], ["Pt", "1b", 0.5, 0.5, 0], ["Pt", "2g", 0, 0.5, 0.6359], ["Au", "1c", 0.5, 0.5, 0.5], ["Sn", "1d", 0, 0, 0.5], ["Sn", "2g", 0, 0.5, 0.8751]], "relaxed_in": "r²SCAN", "before_relaxation": {"source": "a calculated one from the Alexandria database", "space_group": "P-4m2", "cell": {"a": 4.693, "c": 10.654}, "sites": [["Sr", "2g", 0, 0.5, 0.2532], ["Pt", "1a", 0, 0, 0], ["Pt", "1b", 0.5, 0.5, 0], ["Pt", "2g", 0, 0.5, 0.6338], ["Au", "1c", 0.5, 0.5, 0.5], ["Sn", "1d", 0, 0, 0.5], ["Sn", "2g", 0, 0.5, 0.8786]]}}, "values": {"formation_energy_eV_per_atom": -0.767, "energy_above_hull_meV_per_atom": 46, "cohesive_energy_eV_per_atom": 4.72, "band_gap_eV": 0.0, "states_at_fermi_level_per_eV_per_atom": 0.45, "unenhanced_sommerfeld_coefficient_mJ_per_K2_per_mol_of_atoms": 1.05, "density_g_per_cm3": 11.0, "volume_Å3_per_atom": 22.78, "magnetic_order": "none", "formation_energy_with_spin_orbit_eV_per_atom": -0.735, "band_gap_with_spin_orbit_eV": 0.0, "states_at_fermi_level_with_spin_orbit_per_eV_per_atom": 0.46, "dimensions_of_bonding": 3, "is_polar": false, "nearest_neighbours_Å": {"Pt–Sn": 2.6, "Pt–Au": 2.72, "Sr–Pt": 3.45}, "neighbours": {"Sr": "8 Pt (4 at 3.45 and 4 at 3.59 Å), 2 Au at 3.51 Å and 6 Sn (2 at 3.51 and 4 at 3.53 Å) [1 more Sn at 4.13 Å]", "Pt1 and Pt2": "4 Sn at 2.66 Å, 4 Pt at 3.24 Å and 4 Sr at 3.59 Å", "Pt3": "3 Sn (1 at 2.60 and 2 at 2.72 Å), 2 Au at 2.72 Å and 4 Sr at 3.45 Å", "Au": "4 Pt at 2.72 Å, 4 Sn at 3.24 Å and 4 Sr at 3.51 Å [distorted cuboctahedron]", "Sn1": "4 Pt at 2.72 Å, 4 Au at 3.24 Å and 4 Sr at 3.51 Å [distorted cuboctahedron]", "Sn2": "5 Pt (1 at 2.60 and 4 at 2.66 Å) and 4 Sr at 3.53 Å [1 more Sr at 4.13 Å]"}, "lowest_mixture_of_other_formulas": [{"formula": "SrPt2Sn2", "space_group": "P2_1/m", "share_of_atoms": 0.5, "formation_energy_eV_per_atom": -0.862, "structure_is_from": "OQMD"}, {"formula": "PtSn", "space_group": "P6_3/mmc", "share_of_atoms": 0.2, "formation_energy_eV_per_atom": -0.607, "structure_is_from": "the Materials Project"}, {"formula": "SrAu2", "space_group": "Imma", "share_of_atoms": 0.15, "formation_energy_eV_per_atom": -0.793, "structure_is_from": "the Materials Project"}, {"formula": "SrPt2", "space_group": "Fd-3m", "share_of_atoms": 0.15, "formation_energy_eV_per_atom": -0.946, "structure_is_from": "the Materials Project"}], "energy_above_that_mixture_meV_per_atom": 46}, "notes_on_the_results": {"notes": ["No lower state came from starting with parallel spins."]}, "run_times": {"relaxation_and_ground_state": ["The learned potential PET-MAD, first guess at the structure, which DFT may not use (10 atoms): 22 s on 4 vCPUs (AMD EPYC).", "Our DFT code, r²SCAN single point, 5 runs (10 atoms): from 14 s (144 k-points, light settings) to 28 s (384 k-points) on 4 vCPUs (AMD EPYC), summing to 1.7 min.", "Our DFT code, r²SCAN relaxation (10 atoms, 192 k-points, 7 steps): 18 s on 16 vCPUs (AMD EPYC).", "Our DFT code, r²SCAN single point with band energies (10 atoms, 196 k-points, bands at 121 k-points): 21 s on 16 vCPUs (AMD EPYC).", "Our DFT code, r²SCAN single point with density of states (10 atoms, 147 k-points, 1,176-point k-mesh for the density of states): 18 s on 16 vCPUs (AMD EPYC).", "Our DFT code, r²SCAN+SOC single point with density of states (10 atoms, 147 k-points, 1,176-point k-mesh for the density of states): 57 s on 16 vCPUs (AMD EPYC).", "Together these used 39 vCPU-minutes."]}}